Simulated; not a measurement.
{"formula": "Tl2TiF6", "space_group": "P-3m1", "property": "Seebeck coefficient against doping and temperature", "of": {"carriers": "electrons"}, "method": {"name": "Boltzmann equation at a constant relaxation time, on HSE06's bands with spin–orbit coupling, as our own script fitted them to its levels and r²SCAN's", "program": "The DFT code and BoltzTraP2 26.3.1", "known_error": "In our only tests with gaps over 1 eV in r²SCAN, on three oxides and TiCoSb, whose gaps reach 2.2 eV, it fell short of all 14 measured coefficients, typically by a third."}, "notes": ["BoltzTraP2 interpolated the bands from 127 k-points that symmetry leaves distinct, and misses further points near the edges by about 1 meV.", "Each mass is that of one parabolic band with as many electrons and the same conductivity or Seebeck coefficient.", "The values without an axis are for grains of all orientations side by side.", "While one sign of carrier conducts, the coefficient depends on how the relaxation time changes with energy, and not on its length. The second set of values has scattering in proportion to the density of states, which in doped crystals missed measurements by more, nearly always falling short, and sometimes had the wrong sign.", "Doping only moves the Fermi level in the static crystal's bands, which is crude at 10²¹ per cm³. Phonon drag and polarons are left out, and whether the crystal can be so doped or so heated isn't calculated.", "The remaining notes are on the crystal's structure and ground state.", "The gap of a halide in r²SCAN is typically 25 to 35% too narrow, by our tests."], "caution": "Some of these results are doubtful; see the notes after them.", "structure": {"cell": {"a": 5.923, "c": 4.777}, "sites": [["Tl", "2d", "1/3", "2/3", 0.311], ["Ti", "1a", 0, 0, 0], ["F", "6i", 0.1515, 0.8485, 0.7797]], "relaxed_in": "r²SCAN", "starting_structure": "a calculated one from the Materials Project"}, "values": {"net_doping_per_cm3": [1e+18, 1e+19, 1e+20, 1e+21], "seebeck_coefficient_microvolt_per_K": {"300 K": [-842, -644, -446, -254], "600 K": [-891, -693, -494, -295], "900 K": [-903, -704, -506, -306]}, "seebeck_coefficient_with_scattering_by_density_of_states_microvolt_per_K": {"300 K": [-723, -525, -329, -150], "600 K": [-835, -637, -438, -242], "900 K": [-872, -673, -475, -276]}, "seebeck_coefficient_by_axis_microvolt_per_K": {"a": {"300 K": [-845, -647, -449, -256], "600 K": [-892, -694, -495, -296], "900 K": [-903, -705, -506, -306]}, "c": {"300 K": [-827, -628, -431, -243], "600 K": [-885, -687, -488, -290], "900 K": [-899, -700, -502, -302]}}, "conductivity_over_relaxation_time_1e18_per_ohm_m_s": {"300 K": [0.002, 0.02, 0.2, 1.8], "600 K": [0.0011, 0.011, 0.11, 1.0], "900 K": [0.00073, 0.0073, 0.073, 0.71]}, "conductivity_over_relaxation_time_by_axis_1e18_per_ohm_m_s": {"a": {"300 K": [0.0025, 0.025, 0.25, 2.3], "600 K": [0.0014, 0.014, 0.14, 1.3], "900 K": [0.00094, 0.0094, 0.094, 0.91]}, "c": {"300 K": [0.00091, 0.0091, 0.09, 0.82], "600 K": [0.00046, 0.0046, 0.046, 0.44], "900 K": [0.0003, 0.003, 0.03, 0.29]}}, "fermi_level_above_the_conduction_band_bottom_eV": {"300 K": [-0.18, -0.12, -0.06, 0.0], "600 K": [-0.44, -0.32, -0.2, -0.08], "900 K": [-0.71, -0.53, -0.35, -0.17]}, "conductivity_mass_in_electron_masses": {"300 K": [14, 14, 14, 15], "600 K": [26, 26, 26, 27], "900 K": [39, 39, 39, 40]}, "seebeck_mass_in_electron_masses": {"300 K": [15, 15, 15, 15], "600 K": [11, 11, 11, 11], "900 K": [7.9, 7.9, 7.9, 7.7]}, "highest_power_factor_over_relaxation_time_1e10_W_per_m_K2_s": {"300 K": 12, "600 K": 9.1, "900 K": 6.6}, "doping_at_that_power_factor_per_cm3": {"300 K": 1e+21, "600 K": 1e+21, "900 K": 1e+21}, "seebeck_coefficient_at_that_power_factor_microvolt_per_K": {"300 K": -254, "600 K": -295, "900 K": -306}, "gap_of_these_bands_eV": 5.1}, "ground_state": {"method": "r²SCAN", "program": "dft", "energy_above_hull_meV_per_atom": 0, "magnetic_order": "none"}, "notes_on_the_results": {"notes": ["The electrons are so heavy that they may hop rather than move in bands, which the calculation assumes.", "The bands are r²SCAN's, corrected by a fit to HSE06's own levels at 49 k-points. Near the edges the fit misses a point that is left out of it by about 6 meV, on average.", "The bands have a gap of 5.10 eV, against a gap of 4.11 eV in r²SCAN with spin–orbit coupling.", "Within 0.3 eV of their bottom, the conduction bands have minima at Γ (one valley), at Γ (one valley, 0.03 eV higher) and at Γ (one valley, 0.06 eV higher).", "The highest power factor is sought among the dopings of 10¹⁷ to 10²¹ per cm³ that give the coefficient the carriers' own sign, and leave the Fermi level within 0.5 eV of the gap. At 300, 600 and 900 K it is still rising at one of those limits."]}, "run_times": {"this_property": ["r²SCAN+SOC single point with band energies, 2 runs (9 atoms, 80 k-points): 10 s (bands at 51 k-points) and 20 s (bands at 151 k-points) on 16 vCPUs (AMD EPYC).", "r²SCAN+SOC single point with band energies, 2 runs (9 atoms, 80 k-points): 11 s (bands at 8 k-points) and 13 s (bands at 10 k-points) on 4 vCPUs (AMD EPYC).", "Gaussian-process model of a hybrid's correction to the bands, 3 runs: 1 s each on 4 vCPUs (Intel Xeon), summing to 3 s.", "HSE06+SOC single point with band energies, 2 runs (9 atoms, 36 k-points, light settings): 72 s (bands at 17 k-points) and 78 s (bands at 22 k-points) on 16 vCPUs (AMD EPYC).", "BoltzTraP2, band interpolation and Boltzmann transport (9 atoms, 6 bands, 127 irreducible k-points): 4 s on 4 vCPUs (Intel Xeon).", "BoltzTraP2, band interpolation and search for valleys (9 atoms, 6 bands, 127 irreducible k-points): 2 s on 4 vCPUs (Intel Xeon).", "Together these used 50 vCPU-minutes."]}}